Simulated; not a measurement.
{"step": "AlH3(N(CH3)3)* → AlH3* + N(CH3)3*", "face": "Ni₂Al₃(10-11)", "about": "Part of a network of reactions for the thermal atomic layer deposition of Ni2Al3 on itself. The slab was cut from the crystal at rev-vdW-DF2's lattice (a = 4.023, c = 4.895 Å), and is 8.5 Å thick, with its lowest 56% of atoms held and Al outermost. In rev-vdW-DF2 it had the lowest surface energy of 27 endings of 9 low-index faces that aren't polar, each in its smallest cell, at chemical potentials midway between those of the film's equilibria with its two neighbouring solids. In rev-vdW-DF2's tests of this slab with Cl, CO and an adatom, a finer k-mesh than the energies' moved an energy of adsorption by up to 0.01 eV (0.9%), a wider cell (where the site was the same) by 0.01 eV (0.9%), and more held layers by 0.04 eV (2.9%), where the percentages are of those energies' mean size.", "method": "Plane-wave PAW DFT in our DFT code. rev-vdW-DF2 made the structures and vibrations, from starts that learned potentials proposed, and r²SCAN+rVV10, optB88-vdW and RPBE are single points on those structures. optB88-vdW is close kin to rev-vdW-DF2, so their agreement shows little, and RPBE has no dispersion, so it binds large fragments too weakly. A star marks what is adsorbed. Each fragment is alone in its cell on a clean face, where a film that grows is crowded and rough. Energies are electronic, with no zero-point energy unless they say so. The slab is Al60Ni30, with its lowest 50 atoms held, in a cell of 1.21 nm² by 27.5 Å, with a dipole correction. Its k-mesh is 2×2 shifted for structures and 3×3 for energies, which are extrapolated from a Gaussian smearing of 0.2 eV. Each energy had a search for lower electronic states. rev-vdW-DF2's also tested for a magnet, and the other methods have spin only where it found one. Wavenumbers are with the slab held still, so by the reduced mass the stretch of a bond to one of its atoms is too low, by up to about half where that atom is much the lighter. Reactants and products are each at their lowest found, and apart, from runs that aren't among those timed here. For a metal complex that any cycle doses, a whole silane, H2, O2, O3 and N2O, that is only among the forms in which it lands from the gas. Free molecules and solids were relaxed in rev-vdW-DF2 too, in cells and meshes of their own, and each method has one cutoff for them and the slab. Atoms count as bonded within 1.22 times the sum of their covalent radii plus 0.1 Å, and hollows of different stacking aren't told apart.", "search": "The learned potential PET-MAD began 36 scans and 80 guesses with the bonds half made, and refined the lowest, which it also tried at 24 other places. Another learned potential climbed from 32 copies of the lowest tops. DFT tried 3 of the lowest paths, and a lower one may exist. Moves between sites and conformers are taken to be faster than the step. One calculator jumped between all these structures, which is the likely cause of any warning on its trajectory's energy.", "known_errors": ["Against 15 barriers of small molecules on Ru, Rh, Ir and NiAl, derived from measurements (three are those of functionals that match molecular beams, one of them RPBE), the mean absolute error was 0.41 eV (46% of the mean size) in rev-vdW-DF2, 0.50 (55%) in r²SCAN+rVV10, 0.35 (39%) in optB88-vdW and 0.16 (18%) in RPBE. On average rev-vdW-DF2 put the 7 from the gas 0.56 eV (77%) too low, the 5 splittings on the surface 0.29 eV (31%) too low and the 3 recombinations 0.28 eV (22%) too high. In rev-vdW-DF2, 29 differences between them of over 0.2 eV (0.87 on average) were 58% off, and 86% had the right sign. So rev-vdW-DF2 missed our pass mark (0.2 eV and 25%, with differences under 50% off and 85% right in sign). RPBE met it. Trends between faces are barely tested. No measured case had a halogen, a precursor or a large ligand, or was on Mo or a silicide.", "In all 26 whole reactions that were checked against tabulated enthalpies (of metal halides, carbonyls and RuO₄), all four methods put the way from the gaseous precursor to the film too far uphill, by a mean 1.6 to 1.9 eV a molecule (47% to 57% of the mean size). Their spread doesn't show this error, and how it's shared among the steps is unknown.", "A random 162 steps were searched again on PET-MAD alone, about three times as hard and from another seed. In rev-vdW-DF2 its top was over 0.1 eV lower (about 14% of a typical barrier) in 24, and that much higher in 11. Only 10 of the lower ones were converged saddles that lead to the products, and those were at most 0.5 eV lower.", "As a test of the program alone, VASP made r²SCAN+rVV10 single points on the same structures for 1099 steps of smaller fragments without spin. Its barriers differed from our DFT code's by a mean 0.004 eV (0.6% of their mean size), and by at most 0.03."], "outcome": "The top is a saddle that was converged on DFT's forces, with a negative curvature along its mode. DFT relaxations from its two sides gave the structures before and after it. Those could stop at 0.05 eV/Å, so either may be a shelf and no true minimum.", "top_above_the_reactants_eV": {"rev-vdW-DF2": 1.03, "r²SCAN+rVV10": 1.18, "optB88-vdW": 1.02, "RPBE": 0.92, "range": "0.26 eV, 25% of their mean size (0.16 eV without RPBE)"}, "top_above_the_free_molecule_eV": {"rev-vdW-DF2": -1.05, "r²SCAN+rVV10": -1.23, "optB88-vdW": -1.01, "RPBE": -0.38, "range": "0.85 eV, 93% of their mean size (0.22 eV without RPBE)", "signs": "agree"}, "reaction_energy_eV": {"rev-vdW-DF2": 0.0, "r²SCAN+rVV10": 0.12, "optB88-vdW": -0.01, "RPBE": 0.14, "range": "0.15 eV, of values near zero (0.13 eV without RPBE)", "signs": "too near zero to tell"}, "rates": {"about": "By transition-state theory, at kT/h over the highest in free energy of the top and the two sides, with no tunnelling, diffusion or count of equivalent paths. Where two fragments meet, a constant is per site, and is to be multiplied by both coverages. The adsorbate's atoms vibrate harmonically on a rigid slab, with imaginary modes and those under 50 cm⁻¹ raised to that, which understates the entropy of what is loosely bound.", "°C": [200, 300, 400], "forward": {"rev-vdW-DF2_zero_point_change_to_the_top_eV": -0.1, "rev-vdW-DF2_prefactor_over_the_top_at_300_°C_per_s": "2.7e+13", "log10_rate_constant_per_s": {"rev-vdW-DF2": [3.4, 5.3, 6.5], "r²SCAN+rVV10": [1.8, 3.9, 5.4], "optB88-vdW": [3.5, 5.3, 6.6], "RPBE": [4.6, 6.2, 7.3], "range": [2.8, 2.3, 1.9], "range_without_RPBE": [1.7, 1.4, 1.2]}}, "backward": {"rev-vdW-DF2_zero_point_change_to_the_top_eV": -0.03, "rev-vdW-DF2_prefactor_over_the_top_at_300_°C_per_s": "4.1e+13", "log10_rate_constant_per_s": {"rev-vdW-DF2": [3.0, 4.9, 6.2], "r²SCAN+rVV10": [2.6, 4.6, 6.0], "optB88-vdW": [2.9, 4.9, 6.2], "RPBE": [5.6, 7.1, 8.1], "range": [3.0, 2.5, 2.1], "range_without_RPBE": [0.4, 0.3, 0.2]}}, "from_the_gas": {"about": "Of an ideal gas that is trapped at every collision, and then either leaves or takes this step, on 15 sites a nm².", "collisions_per_site_and_s_at_10_Pa": [8600.0, 7800.0, 7200.0], "log10_chance_per_collision": {"rev-vdW-DF2": [0.0, 0.0, 0.0], "r²SCAN+rVV10": [0.0, 0.0, 0.0], "optB88-vdW": [0.0, 0.0, 0.0], "RPBE": [-0.6, -1.1, -1.5], "range": [0.6, 1.1, 1.5], "range_without_RPBE": [0.0, 0.0, 0.0]}}}, "in_rev-vdW-DF2": {"apart": {"AlH3(N(CH3)3)*": "Al to 4 Al and 1 Ni; H to 1 Al (×3)", "AlH3*": "Al to 4 Al and 1 Ni; H to 1 Al (×3)", "N(CH3)3*": "N to 1 Al"}, "along_the_path": {"before": {"eV_against_the_top_on_the_structures_mesh": -0.97, "parting_Al1–N6_Å": 2.08, "bonded": "Al to 4 Al and 1 Ni; H to 1 Al (×3)"}, "top": {"eV_against_the_top_on_the_structures_mesh": 0.0, "parting_Al1–N6_Å": 3.23, "bonded": "Al to 4 Al and 1 Ni; H to 1 Al (×2)"}, "after": {"eV_against_the_top_on_the_structures_mesh": -0.08, "parting_Al1–N6_Å": 3.68, "bonded": "Al to 4 Al and 1 Ni; H to 1 Al (×2)"}}, "at_the_top": {"bonds_to_the_slab_Å": {"Al1–Ni(s)": [2.55], "Al1–Al(s)": [2.62, 2.67, 2.78, 2.89], "H15–Al(s)": [1.82], "H16–Al(s)": [1.74]}, "own_bonds_Å": {"C2–N6": 1.46, "N6–C7": 1.46, "N6–C11": 1.46, "Al1–H15": 1.73, "Al1–H16": 1.72, "Al1–H17": 1.61}, "bader_charge_e": -0.43, "bader_charges_e": {"Al1": 1.98, "C2": 0.32, "N6": -0.97, "C7": 0.33, "C11": 0.32}, "work_function_eV": {"clean": 3.87, "with_it": 3.52}, "d_band_centre_of_the_bonded_atoms_when_clean_eV": -2.25, "largest_move_of_a_slab_atom_Å": 0.28, "wavenumbers_cm-1": "32i 40 48 70 113 133 159 203 237 258 285 299 308 392 416 420 518 604 690 817 1019 1020 1032 1052 1075 1080 1168 1246 1249 1253 1317 1381 1386 1407 1420 1423 1425 1429 1445 1448 1456 1778 2833 2838 2847 2945 2960 2971 2992 3014 3017", "structure_Å": "Al1 0.00 0.00 1.51; C2 -2.88 -2.65 3.37; H3 -3.62 -1.89 3.05; H4 -2.87 -3.46 2.63; H5 -3.22 -3.07 4.34; N6 -1.56 -2.05 3.46; C7 -0.56 -3.06 3.81; H8 -0.55 -3.85 3.04; H9 -0.78 -3.53 4.80; H10 0.43 -2.60 3.85; C11 -1.56 -0.97 4.45; H12 -0.57 -0.51 4.51; H13 -1.84 -1.34 5.46; H14 -2.29 -0.19 4.15; H15 -1.57 0.67 1.81; H16 0.79 1.52 1.64; H17 0.95 -0.88 2.47; Ni(s) -0.12 -0.20 -1.02; Al(s) -1.29 -2.06 -0.04; Al(s) -2.12 0.58 0.08; Al(s) 1.41 -1.75 -0.12; Al(s) 1.10 1.86 -0.04"}}, "run_times": ["a search for a fragment's poses with the learned potential PET-MAD (107 atoms): 1,107 s on 16 vCPUs (Intel Xeon).", "a search for a step's saddles with the learned potential PET-MAD (107 atoms): 4,551 s on 16 vCPUs (Intel Xeon).", "rev-vdW-DF2 search for a saddle and its ends in our DFT code, with the learned potential PET-MAD choosing the steps, 2 runs (107 atoms): 742 to 2,654 s each on 16 vCPUs (AMD EPYC, Intel Xeon).", "rev-vdW-DF2 relaxation of a slab in our DFT code (90 atoms): 31 s on 16 vCPUs (AMD EPYC).", "rev-vdW-DF2 single point on a slab in our DFT code, with a search for lower electronic states, 3 runs (90 to 107 atoms): 22 to 587 s each on 16 vCPUs (AMD EPYC, Intel Xeon).", "r²SCAN+rVV10 single point on a slab in our DFT code, with a search for lower electronic states, 2 runs (90 to 107 atoms): 195 to 209 s each on 16 vCPUs (Intel Xeon).", "optB88-vdW single point on a slab in our DFT code, with a search for lower electronic states, 2 runs (90 to 107 atoms): 40 to 123 s each on 16 vCPUs (AMD EPYC, Intel Xeon).", "RPBE single point on a slab in our DFT code, with a search for lower electronic states, 2 runs (90 to 107 atoms): 82 to 205 s each on 16 vCPUs (Intel Xeon).", "searches for saddles and their ends with a learned potential, and not DFT (107 atoms): 20 s on one shared H100.", "rev-vdW-DF2 force constants of an adsorbate by finite differences in our DFT code, 3 runs (107 atoms): 467 to 845 s each on 16 vCPUs (AMD EPYC)."]}